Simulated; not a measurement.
{"formula": "CaPdGa", "space_group": "Pnma", "property": "Bader charges", "method": {"name": "r²SCAN, with Bader's analysis of the density", "program": "our DFT code", "known_error": "In our tests on over 100 crystals, our DFT code's and VASP's mean charges of an element differed by 0.01 e in the median, and by about 0.3 e at most, in perchlorates, where our DFT code's match a calculation with all the electrons."}, "notes": ["A Bader charge is not an oxidation state: in a salt it's usually smaller, and in an alloy it also counts how the atoms share the space.", "Our own script averages the atoms' charges, and gives any maximum of the density on a bond between two like atoms of a non-metal or metalloid to those atoms.", "Electrons between the atoms, as in an electride, count as an atom's unless the density has a maximum there."], "caution": "The crystal's structure or ground state is in some doubt; see the notes after the results.", "values": {"mean_charges_e": {"Ca": 1.37, "Pd": -1.24, "Ga": -0.13}, "mean_basin_volumes_Å3": {"Ca": 13.8, "Pd": 26.4, "Ga": 20.0}}, "structure": {"cell": {"a": 7.127, "b": 4.463, "c": 7.574}, "sites": [["Ca", "4c", 0.0148, 0.25, 0.1881], ["Pd", "4c", 0.2993, 0.25, 0.8957], ["Ga", "4c", 0.166, 0.25, 0.5757]], "relaxed_in": "r²SCAN", "starting_structure": "a calculated one from the Alexandria database"}, "ground_state": {"method": "r²SCAN", "program": "our DFT code", "energy_above_hull_meV_per_atom": 0, "magnetic_order": "none"}, "notes_on_the_results": {"notes": ["The remaining notes are on the crystal's structure and ground state.", "Learned potentials relaxed some other structures of this formula and put them higher, and DFT didn't calculate them, so one may still be lower."]}, "run_times": {"this_property": ["Our DFT code, r²SCAN single point with Bader charges (12 atoms, 400 k-points): 16 s on 16 vCPUs (AMD EPYC)."]}}